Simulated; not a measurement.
{"formula": "DyBO3", "space_group": "P-1", "property": "electric field gradients and quadrupole couplings", "method": {"name": "r²SCAN", "program": "our DFT code", "known_error": "In our tests on 74 crystals, 83 quadrupole couplings of various elements lay typically 10% from the measured ones, and within 25% four times in five, though small ones can be far off."}, "notes": ["The gradients are for atoms at rest. Vzz is the tensor's principal value of largest size. A coupling is the size of eQVzz/h, for the isotope's tabulated quadrupole moment Q (Stone, IAEA, INDC(NDS)-0833, 2021). A site's number counts its element's sites in the structure's order.", "Any hyperfine field from the 4f moments of Dy is left out.", "The remaining notes are on the crystal's structure and ground state.", "The measured crystal that matches it was made under high pressure, and may be only metastable at normal pressure.", "A real form can lie above another if it is made at high pressure or temperature. DFT can also misrank two forms, as r²SCAN puts rutile above anatase, and hcp Co above bcc.", "Dy is calculated as trivalent, with its 4f electrons held in the core, so their moment and levels are left out. Its PAW file is pslibrary's, regenerated with an added f projector that was set by agreement with VASP.", "The gap in r²SCAN is usually too narrow, but the 4f levels that are left out, above all Pr's and Tb's, can really lie inside a wide gap, and make the real one narrower still."], "caution": "Some of these results are doubtful; see the notes after them.", "structure": {"cell": {"a": 6.109, "b": 6.35, "c": 6.354, "alpha": 92.3, "beta": 107.82, "gamma": 108.03}, "sites": [["Dy", "2i", 0.0542, 0.3435, 0.2712], ["Dy", "2i", 0.4396, 0.2209, 0.8189], ["B", "2i", 0.0225, 0.7863, 0.2386], ["B", "2i", 0.4853, 0.2675, 0.2793], ["O", "2i", 0.0355, 0.0243, 0.774], ["O", "2i", 0.0906, 0.3688, 0.6451], ["O", "2i", 0.1528, 0.7174, 0.1246], ["O", "2i", 0.3697, 0.385, 0.1274], ["O", "2i", 0.3815, 0.8392, 0.7958], ["O", "2i", 0.4451, 0.261, 0.4762]], "relaxed_in": "r²SCAN", "starting_structure": "a measured one from the Crystallography Open Database"}, "values": {"sites": {"Dy1": {"Vzz_1e21_V_per_m2": null}, "Dy2": {"Vzz_1e21_V_per_m2": null}, "B1": {"Vzz_1e21_V_per_m2": 2.72, "asymmetry": 0.18, "Vzz_axis": "at 87° to its shortest bond (to O)", "isotope": "11B", "quadrupole_coupling_size_MHz": 2.67, "highest_NQR_line_MHz": 1.34}, "B2": {"Vzz_1e21_V_per_m2": 2.71, "asymmetry": 0.22, "Vzz_axis": "at 89° to its shortest bond (to O)", "isotope": "11B", "quadrupole_coupling_size_MHz": 2.66, "highest_NQR_line_MHz": 1.34}, "O1": {"Vzz_1e21_V_per_m2": -5.7, "asymmetry": 0.89, "isotope": "17O", "quadrupole_coupling_size_MHz": 3.53, "highest_NQR_line_MHz": 0.95}, "O2": {"Vzz_1e21_V_per_m2": -4.65, "asymmetry": 0.88, "isotope": "17O", "quadrupole_coupling_size_MHz": 2.88, "highest_NQR_line_MHz": 0.776}, "O3": {"Vzz_1e21_V_per_m2": 5.23, "asymmetry": 0.9, "isotope": "17O", "quadrupole_coupling_size_MHz": 3.24, "highest_NQR_line_MHz": 0.871}, "O4": {"Vzz_1e21_V_per_m2": 4.39, "asymmetry": 0.86, "isotope": "17O", "quadrupole_coupling_size_MHz": 2.72, "highest_NQR_line_MHz": 0.736}, "O5": {"Vzz_1e21_V_per_m2": -4.75, "asymmetry": 0.92, "isotope": "17O", "quadrupole_coupling_size_MHz": 2.94, "highest_NQR_line_MHz": 0.787}, "O6": {"Vzz_1e21_V_per_m2": -5.71, "asymmetry": 0.69, "isotope": "17O", "quadrupole_coupling_size_MHz": 3.54, "highest_NQR_line_MHz": 0.984}}}, "ground_state": {"method": "r²SCAN", "program": "our DFT code", "energy_above_hull_meV_per_atom": 23, "magnetic_order_without_4f_moments": "none"}, "notes_on_the_results": {"notes": ["In 10²¹ V/m², Vzz comes out as +16.3 (asymmetry 0.60) at Dy1 and −11.8 (asymmetry 0.25) at Dy2. That isn't given as a value, since the 4f electrons are frozen as a round shell, which leaves out their own gradient.", "By Löwdin's projections, B1's p orbital along the axis of Vzz holds 0.52 electrons, and the two across it 0.65 each on average; B2's p orbital along the axis of Vzz holds 0.53 electrons, and the two across it 0.65 each on average. These counts move charge from anions to cations, so they compare only between sites with like neighbours, and to about 0.03 electron. In our tests an imbalance of under 0.2 electron followed the gradient poorly.", "Where the asymmetry is near 1, Vzz's sign and axis say little.", "The remaining notes are on the crystal's structure and ground state.", "The crystal lies 23 meV per atom above another structure of this formula, one built by analogy with a form of ErBO₃, in space group C2/c."]}, "run_times": {"this_property": ["Our DFT code, r²SCAN single point with electric field gradients (20 atoms, 175 k-points): 10 s on 16 vCPUs (AMD EPYC).", "Our DFT code, r²SCAN single point (20 atoms, 175 k-points): 16 s on 16 vCPUs (AMD EPYC).", "Together these used 6.9 vCPU-minutes."]}}